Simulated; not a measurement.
{"subject": "A step of wet etching: the Ge–Ge bond of GeH₃–GeH₃, attacked in water by F⁻, with 3 further water molecules", "context": "The cluster is a free molecule that stands for one site of germanium, with no lattice to hold it. The etchant is met in ammonium fluoride and buffered HF. Clusters and etchants are crossed systematically, so this needn't be a workable etch, and one step's rate isn't a film's etch rate.", "cluster_smiles": "[GeH3:1][GeH3:2]", "etchant_smiles": "[F-:3]", "numbered_atoms": "1 is the centre, 2 leaves it, and 3 or an atom like it attacks. Protons on N, O, S and halogens are free to move, so the names are of the starting forms.", "total_charge": -1, "method": {"search": "A learned potential (OrbMol-v2), with a correction for the solvent that we fitted to DFT, searched at random for the complexes, intermediates and saddles, with protons passing directly or by way of the other molecules. It kept only paths on which the named etchant breaks the named bond, though a water may bind the centre too, and which leave the cluster's other bonds whole. So an attack by another of the molecules, on another bond or on a capping group may be faster. Most of that search ran on a quicker network that we taught to copy the potential, which then refined the lowest. All structures are closed shells, so no path by way of radicals, or of the solid's own electrons and holes, was searched.", "structures_and_vibrations": "B3LYP-D4 in PySCF, in a C-PCM continuum of water with SMD's radii (but at least 2 Å for metals), then converged the lowest candidates, followed each saddle downhill to both its ends by relaxations in short steps, and gave the vibrations, by differences of its forces. Its basis is def2-SVP on H to F, and def2-TZVP on heavier atoms without the main groups' f functions, with diffuse functions on N, chalcogens and halogens. Every structure, vibration and energy here is from DFT or beyond. ", "energies": "Final energies are single points by PySCF, in the def2-TZVPD basis with density fitting, in SMD's continuum of water at 25 °C, with SMD18's radii for Br and I and at least 2 Å for each metal. Elements past Kr have def2's scalar-relativistic core potentials, and there is no other relativity, no spin–orbit coupling and no counterpoise correction. The second continuum is C-PCM, with 1.2 times the van der Waals radii (1.32 Å for H, and at least 2.4 Å for metals) and no surface tensions. The values in a vacuum are on the same structures. There most ions with two or more negative charges don't bind their last electrons, which only the basis holds in. CCSD(T) is a composite estimate of its basis limit in a vacuum, with ωB97M-V's solvation energy added: Hartree–Fock in quadruple zeta, MP2's correlation extrapolated from triple and quadruple zeta (both by PySCF), and Psi4's DLPNO-CCSD(T) less its local MP2 in triple zeta, with its normal cut-offs, but for a tight one on pairs and looser ones on triples. The bases are jun-cc-pV(n+d)Z for H, B to F and Al to Cl, cc-pwCVnZ for the d block, and aug-cc-pwCVnZ less its highest diffuse shell for the heavier p block, with core potentials from Cu on. The d block's outer cores and the heavier p block's d shells are correlated, and other cores are frozen. On 14 small reactions of ours, the local approximation was 0.014 eV (0.6% of their mean size) from canonical CCSD(T) on average, and at most 0.04 eV (3%), and bound every complex a little too weakly.", "charges_and_bond_orders": "Charges, Wiberg's bond orders (both in intrinsic atomic orbitals) and frontier levels are ωB97M-V's in SMD. Atoms are numbered by their lines in that point's own structure, and angles are in degrees.", "free_energies": "A free energy adds to each method's energy the zero-point and thermal terms of a rigid rotor and harmonic oscillator, with Grimme's free-rotor entropy for soft modes, at 1 mol/L. Each state is the lowest arrangement that was found for it, with no symmetry number or entropy of conformers, so values are for one bond. Changes of conformer and of hydrogen bonds, the moves of protons away from an intermediate's centre or within the reactants' and products' complexes, and a metal's uptake of water are all taken to be fast.", "barriers_and_rates": "The barrier is the largest rise in free energy along the path, from the separate reactants, their complex, or any intermediate that is reached before that rise's top. B3LYP-D4, with estimated thermal terms, judges which minima off the path are so reached. But where such a minimum seemed deep enough to raise the barrier, and its way in lay within about 30 kJ/mol of that top, ωB97M-V at 25 °C settles it for all methods. Every method's barrier is along the path that is lowest by ωB97M-V, which needn't be its own lowest. Rates are Eyring's, with no tunnelling or recrossing. The continuum is that of pure water at 25 °C at every temperature, which is a rough stand-in for a hot or concentrated bath, and its own entropy is counted in the energy. Bringing molecules together costs a gas's entropy here, so a barrier from the separate reactants probably grows too fast with temperature, by roughly 15 kJ/mol in 100 K, and these rates give no reliable activation energy."}, "known_errors": "These calculations missed their check against measurements, in every method. On 31 measured rates of molecules in water, ωB97M-V's barriers are 13 kJ/mol (17%) off on average, which is over a hundredfold in rate. It orders 49 of 53 clearly different pairs of molecules' rates rightly, but its differences are about as far off as the measured ones are large. Against 19 etch rates of Si, Ge and their compounds, each taken as one site's barrier, it's 27 kJ/mol (30%) off, and orders only 16 of 21 clear pairs rightly, so it doesn't predict selectivities. Its 22 activation energies are 30 kJ/mol (51%) too low on average. No molecule tested an oxidation, fluoride's attack on Si, or any bond of Si or Ge but Si–O, and nothing tested HfO₂, ZrO₂, a low-k film or any III–V compound but AlN. For bonds of Ge, ωB97M-V rightly makes SiGe slower than Si in TMAH, but with a barrier 40 kJ/mol (46%) too high. That of Ge in H₂O₂ is 57 (83%) too high, which wrongly makes it slower than Si there, though it really etches far faster. In our own tests, three new searches in place of the one, with an earlier and less thorough way of following them up, moved 102 barriers by 4 kJ/mol (6%) on average, 13 of them by over 10, and by at most 26. Converging and vibrating the structures again in a triple-zeta basis on every atom moved 21 smaller cases' barriers by 1.2 kJ/mol (1.4%) on average, and by at most 4. The forces leave out the grid's response. Adding it, on a finer grid, moved 34 structures' free energies by 0.3 kJ/mol on average (0.4% of a typical barrier), and by at most 3.", "separate_reactants": {"about": "The zero of every level is the cluster alone at 1 mol/L, and the etchant together with its waters at 1 mol/L, each in the continuum.", "cluster": {"centre": "Ge1", "centre's_charge": 0.27, "centre's_neighbours": [{"atoms": "Ge1–Ge2", "group": "GeH₃, which leaves", "length_ang": 2.433, "bond_order": 1.0, "charge": 0.27}, {"atoms": "Ge1–H3", "group": "H", "length_ang": 1.543, "bond_order": 0.97, "charge": -0.09, "angle_from_the_leaving_atom": 111}, {"atoms": "Ge1–H4", "group": "H", "length_ang": 1.543, "bond_order": 0.97, "charge": -0.09, "angle_from_the_leaving_atom": 111}, {"atoms": "Ge1–H5", "group": "H", "length_ang": 1.543, "bond_order": 0.97, "charge": -0.09, "angle_from_the_leaving_atom": 111}], "highest_filled_eV": -9.832, "lowest_empty_eV": 1.434}, "etchant_with_its_waters": {"molecules": "F⁻ + 3 H₂O", "highest_filled_eV": -11.043}}, "mechanism": "direct: no adduct of the new group was found to lie on the path", "lowest_path_found": [{"point": "the reactants' complex", "molecules": "Ge₂H₆ + F⁻ + 3 H₂O", "free_energy_at_25_C_kJ_per_mol": {"ωB97M-V": 31.7, "PBE0-D3(BJ)": 30.9, "r²SCAN-D4": 31.0, "LC-ωPBE-D3(BJ)": 31.8, "CCSD(T)": 33.4, "ωB97M-V in C-PCM": 43.1}, "energy_without_thermal_terms_by_ωB97M-V_kJ_per_mol": -20.6, "centre": "Ge1", "centre's_charge": 0.26, "centre's_neighbours": [{"atoms": "Ge1–Ge2", "group": "GeH₃, which leaves", "length_ang": 2.433, "bond_order": 1.0, "charge": 0.27}, {"atoms": "Ge1–H7", "group": "H", "length_ang": 1.544, "bond_order": 0.97, "charge": -0.09, "angle_from_the_leaving_atom": 110}, {"atoms": "Ge1–H8", "group": "H", "length_ang": 1.542, "bond_order": 0.96, "charge": -0.09, "angle_from_the_leaving_atom": 111}, {"atoms": "Ge1–H9", "group": "H", "length_ang": 1.541, "bond_order": 0.97, "charge": -0.09, "angle_from_the_leaving_atom": 111}]}, {"point": "held point 1", "what": "No lower saddle was found for this part, in which Ge1–F3 forms and Ge1–Ge2 breaks. In its place this is the structure relaxed with Ge1–Ge2 held apart, from which DFT falls to the bonded side when it's let go.", "force_left_on_that_bond_eV_per_ang": 0.08, "free_energy_at_25_C_kJ_per_mol": {"ωB97M-V": 134.3, "PBE0-D3(BJ)": 141.0, "r²SCAN-D4": 138.1, "LC-ωPBE-D3(BJ)": 155.9, "CCSD(T)": 141.7, "ωB97M-V in C-PCM": 129.5}, "energy_without_thermal_terms_by_ωB97M-V_kJ_per_mol": 85.5, "centre": "Ge1", "centre's_charge": 0.88, "centre's_neighbours": [{"atoms": "Ge1–Ge2", "group": "GeH₃, which leaves", "length_ang": 3.997, "bond_order": 0.04, "charge": -0.39}, {"atoms": "Ge1–F3", "group": "F", "length_ang": 1.815, "bond_order": 0.58, "charge": -0.62, "hydrogen_bonds_accepted": 0, "angle_from_the_leaving_atom": 162}, {"atoms": "Ge1–H7", "group": "H", "length_ang": 1.529, "bond_order": 0.94, "charge": -0.1, "angle_from_the_leaving_atom": 92}, {"atoms": "Ge1–H8", "group": "H", "length_ang": 1.531, "bond_order": 0.94, "charge": -0.1, "angle_from_the_leaving_atom": 79}, {"atoms": "Ge1–H9", "group": "H", "length_ang": 1.53, "bond_order": 0.94, "charge": -0.1, "angle_from_the_leaving_atom": 60}], "other_imaginary_modes_counted_as_real_per_cm": ["21i"]}, {"point": "intermediate 1", "what": "an intermediate with the bond broken and a new group on the centre", "molecules": "GeH₃F + GeH₃⁻ + 3 H₂O", "free_energy_at_25_C_kJ_per_mol": {"ωB97M-V": 132.4, "PBE0-D3(BJ)": 136.7, "r²SCAN-D4": 133.4, "LC-ωPBE-D3(BJ)": 156.2, "CCSD(T)": 140.7, "ωB97M-V in C-PCM": 128.6}, "energy_without_thermal_terms_by_ωB97M-V_kJ_per_mol": 80.0, "centre": "Ge1", "centre's_charge": 0.81, "centre's_neighbours": [{"atoms": "Ge1–Ge2", "group": "GeH₃, which leaves", "length_ang": 3.572, "bond_order": 0.08, "charge": -0.32}, {"atoms": "Ge1–F3", "group": "F", "length_ang": 1.869, "bond_order": 0.49, "charge": -0.62, "hydrogen_bonds_accepted": 1, "angle_from_the_leaving_atom": 163}, {"atoms": "Ge1–H7", "group": "H", "length_ang": 1.527, "bond_order": 0.94, "charge": -0.09, "angle_from_the_leaving_atom": 75}, {"atoms": "Ge1–H8", "group": "H", "length_ang": 1.529, "bond_order": 0.94, "charge": -0.09, "angle_from_the_leaving_atom": 98}, {"atoms": "Ge1–H9", "group": "H", "length_ang": 1.528, "bond_order": 0.94, "charge": -0.1, "angle_from_the_leaving_atom": 71}]}, {"point": "held point 2", "what": "No lower saddle was found for this part, in which Ge1–O6 forms. In its place this is the structure relaxed with Ge1–O6 held apart, from which DFT falls to the bonded side when it's let go.", "force_left_on_that_bond_eV_per_ang": 0.05, "free_energy_at_25_C_kJ_per_mol": {"ωB97M-V": 136.6, "PBE0-D3(BJ)": 142.9, "r²SCAN-D4": 139.0, "LC-ωPBE-D3(BJ)": 157.1, "CCSD(T)": 145.5, "ωB97M-V in C-PCM": 134.4}, "energy_without_thermal_terms_by_ωB97M-V_kJ_per_mol": 83.8, "centre": "Ge1", "centre's_charge": 0.88, "centre's_neighbours": [{"atoms": "Ge1–Ge2", "group": "GeH₃, which leaves", "length_ang": 4.135, "bond_order": 0, "charge": -0.41}, {"atoms": "Ge1–F3", "group": "F", "length_ang": 1.814, "bond_order": 0.58, "charge": -0.61, "hydrogen_bonds_accepted": 0, "angle_from_the_leaving_atom": 133}, {"atoms": "Ge1–O6", "group": "OH₂", "length_ang": 3.458, "bond_order": 0, "charge": -0.84, "hydrogen_bonds_accepted": 0, "angle_from_the_leaving_atom": 54}, {"atoms": "Ge1–H7", "group": "H", "length_ang": 1.529, "bond_order": 0.94, "charge": -0.1, "angle_from_the_leaving_atom": 64}, {"atoms": "Ge1–H8", "group": "H", "length_ang": 1.531, "bond_order": 0.94, "charge": -0.1, "angle_from_the_leaving_atom": 124}, {"atoms": "Ge1–H9", "group": "H", "length_ang": 1.53, "bond_order": 0.94, "charge": -0.1, "angle_from_the_leaving_atom": 54}], "other_imaginary_modes_counted_as_real_per_cm": ["88i"]}, {"point": "intermediate 2", "what": "an intermediate with the bond broken and a new group on the centre", "molecules": "GeH₅OF + GeH₃⁻ + 2 H₂O", "free_energy_at_25_C_kJ_per_mol": {"ωB97M-V": 131.3, "PBE0-D3(BJ)": 138.3, "r²SCAN-D4": 133.2, "LC-ωPBE-D3(BJ)": 155.2, "CCSD(T)": 143.1, "ωB97M-V in C-PCM": 120.1}, "energy_without_thermal_terms_by_ωB97M-V_kJ_per_mol": 75.1, "centre": "Ge1", "centre's_charge": 0.86, "centre's_neighbours": [{"atoms": "Ge1–Ge2", "group": "GeH₃, which leaves", "length_ang": 4.344, "bond_order": 0, "charge": -0.4}, {"atoms": "Ge1–F3", "group": "F", "length_ang": 1.869, "bond_order": 0.49, "charge": -0.67, "hydrogen_bonds_accepted": 0, "angle_from_the_leaving_atom": 124}, {"atoms": "Ge1–O6", "group": "OH₂", "length_ang": 2.401, "bond_order": 0.21, "charge": -0.75, "hydrogen_bonds_accepted": 0, "angle_from_the_leaving_atom": 58}, {"atoms": "Ge1–H7", "group": "H", "length_ang": 1.528, "bond_order": 0.94, "charge": -0.11, "angle_from_the_leaving_atom": 47}, {"atoms": "Ge1–H8", "group": "H", "length_ang": 1.529, "bond_order": 0.94, "charge": -0.11, "angle_from_the_leaving_atom": 136}, {"atoms": "Ge1–H9", "group": "H", "length_ang": 1.528, "bond_order": 0.94, "charge": -0.11, "angle_from_the_leaving_atom": 75}]}, {"point": "saddle 1", "what": "Between the two ends of its descents, H16 moves from O5 to Ge2.", "unstable_mode_per_cm": "1378i", "that_mode_mostly_changes": ["O5–H16", "Ge2–H16"], "free_energy_at_25_C_kJ_per_mol": {"ωB97M-V": 151.6, "PBE0-D3(BJ)": 152.5, "r²SCAN-D4": 139.5, "LC-ωPBE-D3(BJ)": 165.5, "CCSD(T)": 167.1, "ωB97M-V in C-PCM": 142.1}, "energy_without_thermal_terms_by_ωB97M-V_kJ_per_mol": 105.6, "centre": "Ge1", "centre's_charge": 0.82, "centre's_neighbours": [{"atoms": "Ge1–Ge2", "group": "GeH₄, which leaves", "length_ang": 4.191, "bond_order": 0, "charge": -0.08}, {"atoms": "Ge1–F3", "group": "F", "length_ang": 2.017, "bond_order": 0.34, "charge": -0.68, "hydrogen_bonds_accepted": 1, "angle_from_the_leaving_atom": 135}, {"atoms": "Ge1–O5", "group": "OH", "length_ang": 2.065, "bond_order": 0.42, "charge": -0.81, "hydrogen_bonds_accepted": 1, "angle_from_the_leaving_atom": 45}, {"atoms": "Ge1–H7", "group": "H", "length_ang": 1.532, "bond_order": 0.93, "charge": -0.12, "angle_from_the_leaving_atom": 66}, {"atoms": "Ge1–H8", "group": "H", "length_ang": 1.531, "bond_order": 0.94, "charge": -0.11, "angle_from_the_leaving_atom": 135}, {"atoms": "Ge1–H9", "group": "H", "length_ang": 1.529, "bond_order": 0.94, "charge": -0.12, "angle_from_the_leaving_atom": 73}], "other_changing_bonds": [{"atoms": "Ge2–H16", "length_ang": 1.82, "bond_order": 0.58}, {"atoms": "O5–H16", "length_ang": 1.281, "bond_order": 0.36}]}, {"point": "the products' complex", "molecules": "GeH₄OF⁻ + GeH₄ + 2 H₂O", "free_energy_at_25_C_kJ_per_mol": {"ωB97M-V": 55.6, "PBE0-D3(BJ)": 71.3, "r²SCAN-D4": 60.5, "LC-ωPBE-D3(BJ)": 61.0, "CCSD(T)": 67.7, "ωB97M-V in C-PCM": 62.9}, "energy_without_thermal_terms_by_ωB97M-V_kJ_per_mol": 10.8, "centre": "Ge1", "centre's_charge": 0.81, "centre's_neighbours": [{"atoms": "Ge1–Ge2", "group": "GeH₄, which leaves", "length_ang": 4.075, "bond_order": 0, "charge": 0.38}, {"atoms": "Ge1–F3", "group": "F", "length_ang": 2.444, "bond_order": 0.15, "charge": -0.7, "hydrogen_bonds_accepted": 2}, {"atoms": "Ge1–O5", "group": "OH", "length_ang": 1.877, "bond_order": 0.64, "charge": -0.94, "hydrogen_bonds_accepted": 0}, {"atoms": "Ge1–H7", "group": "H", "length_ang": 1.53, "bond_order": 0.95, "charge": -0.1}, {"atoms": "Ge1–H8", "group": "H", "length_ang": 1.533, "bond_order": 0.93, "charge": -0.12}, {"atoms": "Ge1–H9", "group": "H", "length_ang": 1.533, "bond_order": 0.93, "charge": -0.12}]}], "barrier": {"at_25_C_kJ_per_mol": {"ωB97M-V": 151.6, "PBE0-D3(BJ)": 152.5, "r²SCAN-D4": 139.5, "LC-ωPBE-D3(BJ)": 165.5, "CCSD(T)": 167.1, "ωB97M-V in C-PCM": 142.1}, "range_over_the_methods_kJ_per_mol": 27.6, "that_range_as_percent_of_ωB97M-V's_barrier": 18, "by_ωB97M-V_it_runs": "from the separate reactants to saddle 1", "its_parts_by_ωB97M-V_kJ_per_mol": {"energy_in_a_vacuum": 39.2, "the_continuum": 66.5, "zero_point_energy": -5.6, "thermal_enthalpy": -1.1, "minus_T_times_entropy": 52.7}, "the_same_rise_by_the_structures'_B3LYP-D4_kJ_per_mol": 161.4}, "rates": [{"celsius": 25, "barrier_by_ωB97M-V_kJ_per_mol": 151.6, "log10_of_the_rate_per_second_with_1_mol_per_L_of_etchant": {"ωB97M-V": -13.8, "PBE0-D3(BJ)": -13.9, "r²SCAN-D4": -11.6, "LC-ωPBE-D3(BJ)": -16.2, "CCSD(T)": -16.5, "ωB97M-V in C-PCM": -12.1}, "log10_of_the_dilute_rate_constant_from_the_separate_reactants_by_ωB97M-V_L_per_mol_s": -13.8}, {"celsius": 80, "barrier_by_ωB97M-V_kJ_per_mol": 161.3, "log10_of_the_rate_per_second_with_1_mol_per_L_of_etchant": {"ωB97M-V": -11.0, "PBE0-D3(BJ)": -11.1, "r²SCAN-D4": -9.2, "LC-ωPBE-D3(BJ)": -13.0, "CCSD(T)": -13.3, "ωB97M-V in C-PCM": -9.6}}], "net_reaction": {"about": "That bond's reaction with the neutral reagent, between separate molecules in the continuum with no explicit water, each at 1 mol/L but for water, which is pure. Against eight measured equilibria, ωB97M-V's net reactions are 28 kJ/mol (109%) too favourable for the four in which HF replaces a borate's OH, and 6 (47%) off on average for the rest. Against the NBS tables (Wagman et al., J. Phys. Chem. Ref. Data 11, Suppl. 2, 1982), ωB97M-V in SMD hydrates a lone HF 14 kJ/mol (43%) too weakly, and a water 4 kJ/mol (16%) too strongly, which by itself makes the side with HF too high.", "smiles": "F + [GeH3][GeH3] >> [F][GeH3] + [GeH4]", "free_energy_at_25_C_kJ_per_mol": {"ωB97M-V": -28.0, "PBE0-D3(BJ)": -13.9, "r²SCAN-D4": -25.4, "LC-ωPBE-D3(BJ)": -24.0, "CCSD(T)": -18.4, "ωB97M-V in C-PCM": -23.3}, "energy_without_thermal_terms_by_ωB97M-V_kJ_per_mol": -20.4}, "starts_in_the_search": 9202, "series": ["Ge–GeH₃, with H or GeH₃ on the centre, in which what changes is the number of GeH₃ groups on the centre", "Ge–GeH₃, with H or OH on the centre, in which what changes is the number of OH groups on the centre", "Ge–GeH₃, with H or F on the centre, in which what changes is the number of F groups on the centre", "MH₃–M′H₃, in which what changes is the elements M and M′", "GeH₃–GeH₃ with each etchant"], "structures_ang": {"the separate cluster": ["Ge -0.333 -0.964 0.664", "Ge 0.333 0.964 -0.664", "H 0.904 -1.778 1.098", "H -1.261 -1.890 -0.148", "H -1.086 -0.516 1.933", "H -0.903 1.782 -1.091", "H 1.267 1.886 0.146", "H 1.079 0.516 -1.937"], "the reactants' complex": ["Ge -0.745 -0.407 1.669", "Ge -1.828 -1.691 -0.093", "F 1.643 1.190 -1.319", "O 2.146 2.283 0.976", "O 2.115 -1.349 -1.144", "O -0.879 1.622 -1.747", "H -1.508 -0.590 2.998", "H -0.733 1.097 1.332", "H 0.709 -0.872 1.879", "H -2.142 -3.117 0.405", "H -0.932 -1.807 -1.342", "H -3.154 -1.024 -0.512", "H 1.406 2.010 1.538", "H 1.951 1.859 0.092", "H 1.922 -0.371 -1.213", "H 1.243 -1.760 -1.053", "H -1.303 1.476 -0.889", "H 0.090 1.451 -1.577"], "intermediate 1": ["Ge 1.136 -1.400 0.373", "Ge -0.434 -0.641 -2.744", "F 1.747 -1.305 2.137", "O -0.182 2.145 1.078", "O -2.227 1.112 -0.446", "O 0.233 0.663 3.413", "H -0.360 -1.519 0.650", "H 1.882 -2.662 -0.066", "H 1.658 -0.057 -0.135", "H 0.430 -1.563 -1.715", "H -0.753 -1.887 -3.699", "H 0.871 -0.197 -3.558", "H 0.618 1.946 0.568", "H -0.920 1.783 0.528", "H -1.783 0.643 -1.202", "H -2.754 1.808 -0.869", "H 0.045 1.198 2.608", "H 0.790 -0.066 3.077"], "intermediate 2": ["Ge -2.198 -1.092 -0.026", "Ge 2.113 -1.211 -0.553", "F -3.408 -1.833 -1.242", "O 1.063 1.872 -1.500", "O -0.413 2.415 0.736", "O -0.682 -0.154 1.581", "H -1.257 -0.448 -1.043", "H -3.184 -0.192 0.718", "H -1.756 -2.394 0.643", "H 1.346 -2.531 -1.036", "H 1.678 -1.403 0.989", "H 3.520 -1.948 -0.344", "H 1.450 0.975 -1.297", "H 1.834 2.443 -1.646", "H 0.155 2.292 -0.067", "H 0.108 2.975 1.331", "H 0.191 -0.567 1.424", "H -0.558 0.800 1.333"], "saddle 1": ["Ge -0.673 1.579 0.699", "Ge 0.536 -2.360 1.465", "F -0.764 2.740 -0.947", "O 1.666 -0.582 -1.907", "O -0.501 0.409 2.393", "O -0.057 1.292 -3.010", "H -1.509 0.520 -0.026", "H -1.377 2.678 1.499", "H 0.852 1.559 0.583", "H 0.558 -2.536 -0.104", "H 2.008 -2.798 1.807", "H -0.246 -3.668 1.862", "H 1.003 0.052 -2.270", "H 1.176 -1.129 -1.271", "H -1.369 0.237 2.794", "H -0.076 -0.751 2.057", "H -0.864 0.891 -3.365", "H -0.363 1.865 -2.258"], "the products' complex": ["Ge -0.555 0.881 1.146", "Ge 0.516 -2.940 0.220", "F -1.048 1.979 -0.980", "O -0.764 -0.072 -2.540", "O -0.168 0.103 2.810", "O 1.002 3.527 -1.232", "H -0.668 2.332 1.617", "H 0.685 0.508 0.325", "H -1.860 0.181 0.748", "H 1.106 -2.263 -1.030", "H 1.252 -2.430 1.472", "H 0.691 -4.465 0.108", "H -0.870 0.717 -1.936", "H -0.287 -0.724 -2.006", "H 0.076 -0.828 2.699", "H -0.978 -2.597 0.331", "H 0.211 2.922 -1.131", "H 1.661 3.169 -0.620"]}, "run_times": ["search by a learned potential (OrbMol-v2) plus a model of solvation, 2 runs (10 to 18 atoms): 170 to 1,061 s each on 16 vCPUs (AMD EPYC, Intel Xeon).", "convergence of saddles, with the descents to their ends, by B3LYP-D4 in C-PCM water, in PySCF, 6 runs (18 atoms): 221 to 730 s each on 8 vCPUs (AMD EPYC, Intel Xeon).", "relaxation of the lowest candidates by B3LYP-D4 in C-PCM water, in PySCF, 4 runs (18 atoms): 235 to 420 s each on 8 vCPUs (AMD EPYC, Intel Xeon).", "vibrations by B3LYP-D4 in C-PCM water, in PySCF, 7 runs (18 atoms): 170 to 324 s each on 16 vCPUs (AMD EPYC, Intel Xeon).", "search by a learned potential (OrbMol-v2) plus a model of solvation, 4 runs (2 to 8 atoms): 11 to 21 s each on 4 vCPUs (AMD EPYC).", "relaxation of the lowest candidates by B3LYP-D4 in C-PCM water, in PySCF, 5 runs (2 to 10 atoms): 12 to 149 s each on 4 vCPUs (AMD EPYC, Intel Xeon).", "vibrations by B3LYP-D4 in C-PCM water, in PySCF, 5 runs (2 to 10 atoms): 7 to 75 s each on 4 vCPUs (AMD EPYC, Intel Xeon).", "def2-TZVPD single points in PySCF, in four functionals in SMD water, and in ωB97M-V also in C-PCM and a vacuum, 12 runs (2 to 18 atoms): 11 to 301 s each on 4 vCPUs (AMD EPYC, Intel Xeon)."]}